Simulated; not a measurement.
{"formula": "Ta2MnAl3", "space_group": "P6_3/mmc", "property": "electric field gradients and quadrupole couplings", "method": {"name": "r²SCAN", "program": "dft", "known_error": "In our tests on 74 crystals, none a known magnet or with a U, 83 quadrupole couplings lay typically 10% from the measured ones, but small ones can be far off, and in four salts with nearly degenerate d orbitals Fe's Mössbauer splittings were mostly 1.6 to 3 times too large."}, "notes": ["The gradients are for atoms at rest. Vzz is the tensor's principal value of largest size. A coupling is the size of eQVzz/h, for the isotope's tabulated quadrupole moment Q (Stone, IAEA, INDC(NDS)-0833, 2021).", "Spin–orbit coupling is left out, which can move the gradients at and beside Ta. In our tests it moved some heavy elements' by next to nothing, and Bi's in Bi₂Se₃ by over half.", "The gradients are those of the magnetic state, whose order, uneven filling of the orbitals or slight distortion can give a site a gradient or an asymmetry that the structure's symmetry forbids. Where it makes a site's atoms differ, the largest is given. An NQR line leaves out the hyperfine field of that order, which would split it.", "The remaining notes are on the crystal's structure and ground state.", "r²SCAN can give a metal moments that are too large, or that the real one lacks, and can choose the wrong order."], "caution": "Some of these results are doubtful; see the notes after them.", "values": {"sites": {"Ta": {"Vzz_1e21_V_per_m2": 5.67, "asymmetry": 0.51, "isotope": "181Ta", "quadrupole_coupling_size_MHz": 435, "highest_NQR_line_MHz": 90.6}, "Mn": {"Vzz_1e21_V_per_m2": 1.41, "asymmetry": 0.36, "isotope": "55Mn", "quadrupole_coupling_size_MHz": 11.3, "highest_NQR_line_MHz": 3.3}, "Al": {"Vzz_1e21_V_per_m2": -1.29, "asymmetry": 0.57, "Vzz_axis": "along c", "isotope": "27Al", "quadrupole_coupling_size_MHz": 4.59, "highest_NQR_line_MHz": 1.3}}}, "structure": {"cell": {"a": 5.084, "c": 8.16}, "sites": [["Ta", "4f", "1/3", "2/3", 0.0605], ["Mn", "2a", 0, 0, 0], ["Al", "6h", 0.8316, 0.6632, 0.25]], "relaxed_in": "r²SCAN", "starting_structure": "a calculated one from the Alexandria database"}, "ground_state": {"method": "r²SCAN", "program": "dft", "energy_above_hull_meV_per_atom": 0, "magnetic_order": "antiferromagnetic"}, "notes_on_the_results": {"notes": ["By Löwdin's projections, Al's p orbital along the axis of Vzz holds 0.96 electrons, and the two across it 0.78 each on average. These counts move charge from anions to cations, so they compare only between sites with like neighbours, and to about 0.03 electron. In our tests an imbalance of under 0.2 electron followed the gradient poorly.", "At Ta and Mn, a coarser mesh of k-points may change the gradient by up to a quarter, or by 0.04 × 10²¹ V/m² where it is small.", "The remaining notes are on the crystal's structure and ground state.", "A non-collinear magnetic order, of which none was calculated, is likely to be lower.", "In its magnetic order, a distortion strains the crystal by up to 0.3%, which is averaged out in the structure that is given."]}, "run_times": {"this_property": ["r²SCAN single point with electric field gradients, 2 runs (24 atoms, spin-polarised): 30 s (250 k-points) and 64 s (540 k-points) on 16 vCPUs (Intel Xeon).", "r²SCAN single point (24 atoms, 250 k-points, spin-polarised): 29 s on 16 vCPUs (AMD EPYC).", "Together these used 33 vCPU-minutes."]}}